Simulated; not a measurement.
{"conductor": "Al3Sc (L12)", "boundary": "Σ5 (210)[001] symmetric tilt boundary", "disorientation_deg": 36.9, "guest": "S in place of Sc", "series": ["The resistance that guests add to the Σ5 (210)[001] symmetric tilt boundary of Al3Sc (L12)", "The resistance that S adds to conductors' grain boundaries"], "method": "Landauer transmission at zero bias between two semi-infinite perfect crystals, from plane-wave PAW DFT in our DFT code, in r²SCAN, PBEsol and LAK (the meta-GGA of Lebeda, Aschebrock and Kümmel), all on one structure. The junction's potential comes from a slab of 106 atoms, with about 15 Å or more of each crystal, k-points that span 38 Å or more, a Gaussian smearing of 0.1 eV and no search for lower electronic states. Each crystal's potential comes from a bulk run of its own. The plane waves fade out smoothly around 330 eV in r²SCAN, 300 eV in PBEsol and 570 eV in LAK. The conductance per area, G, is averaged over the electrons' energies at 300 K, with the atoms at rest, and is summed over 1,090 inequivalent k-points in r²SCAN, which the program refined. With G₁ and G₂ the perfect crystals' ballistic conductances, the specific resistance is 1/G − (1/G₁ + 1/G₂)/2, a formula that takes the arriving electrons' directions to be randomised. 1 fΩ m² is 10⁻¹⁵ Ω m². Those sizes and methods are of the cell with 2.68 guests per nm². The clean boundary has the same cutoffs, in its own repeat.", "structure_found_by": "The clean boundary is flat, ordered and at 0 K. 1,721 trials on interatomic potentials, ranked by the learned potential PET-MAD, proposed its forms, at the crystal's own composition. r²SCAN relaxed the best in a periodic bicrystal, whose boundaries are about 13 Å apart, and this is the lowest that ended soundly, or the simplest that ties with it. It was then set between two perfect crystals at r²SCAN's lattice, which were held at the offset of that bicrystal's grains, and r²SCAN relaxed the 20 Å between them again, in a slab with about 7 Å or more of each. At 0.89 guests per nm², a learned potential proposed the guest's sites, r²SCAN relaxed 4 of them, and the lowest sound one was taken. Each denser cell starts from that site in a smaller repeat, with no new search, so it needn't be the lowest form at its coverage, and whether it would form wasn't calculated. Every cell was relaxed as a bicrystal with guests at one of its two boundaries, whose grains could part and slide, and then between perfect crystals as the clean one was. The guests are an ordered array, and not a random one. The dilute guest had no moment over 0.1 μB, so no cell has spin.", "tests": "On 15 ordered grain boundaries in 11 conductors, 25 Å of each crystal in the slab changed the resistance by at most 0.5%. Relaxing a region about 10 Å thicker around each of those boundaries changed its resistance by at most 2%. As a second code, SIESTA with TBtrans repeated 200 of our smaller ordered boundaries in PBEsol, on the same structures and by the same formula. Of those, 95 had a guest, and 183 were drawn at random. It gave no result on 2 more. Our DFT code's whole resistance differed from SIESTA's by a median 1.3%, and by at most 20%. In seven null tests, in which the guest was the host's own atom in a shaken supercell, the resistance came within 1.5% of the clean boundary's, and our margin for a real change is twice that. Without the refined run, what the guests add in the main method moved by a median 0.2% of the clean boundary's resistance, and by at most 3%, in 51 cells of 19 cases. A null test at copper's coherent twin was then 3.6% off, so without that run the margin is 7% at a boundary that reflects under a tenth.", "lab_check": "We found no usable measurement of what a known amount of an impurity adds to a boundary's resistance. On elemental metals' clean boundaries this method missed its lab check, as in earlier studies, since real polycrystals resisted up to several times as much.", "the_dilute_site": {"about": "In r²SCAN, PBEsol and RPBE, on r²SCAN's structures, scaled to each method's lattice, at a fixed length and at 0 K. A negative energy favours the boundary over the guest's lowest such site in the bulk. In 20 tests, twice the area moved such an energy by about 0.04 eV on average (3 to 6% of the mean size), and by 0.2 eV at most. The lab check above isn't of these energies.", "sort": "in place of Sc", "distance_from_the_boundary's_plane_A": 1.31, "segregation_energy_eV": {"r²SCAN": -1.31, "PBEsol": -1.28, "RPBE": -1.16}}, "by_coverage": [{"guests_per_nm2": 0.89, "guests'_spacing_along_their_rows_and_between_those_A": [9.1, 12.3], "doubts": ["Some of these results are doubtful; see the notes after them."], "results": {"r²SCAN": {"specific_resistance_fOhm_m2": 1.93, "conductance_per_fOhm_m2": 0.2729, "perfect_crystal's_ballistic_conductance_per_fOhm_m2": 0.576, "percent_of_channels_reflected": 52.6, "program's_estimate_of_the_k_sum's_error_in_the_conductance_percent": 1.0}, "PBEsol": {"specific_resistance_fOhm_m2": 1.87, "conductance_per_fOhm_m2": 0.2783, "perfect_crystal's_ballistic_conductance_per_fOhm_m2": 0.579, "percent_of_channels_reflected": 51.9, "program's_estimate_of_the_k_sum's_error_in_the_conductance_percent": 1.0}, "LAK": {"specific_resistance_fOhm_m2": 1.96, "conductance_per_fOhm_m2": 0.2701, "perfect_crystal's_ballistic_conductance_per_fOhm_m2": 0.575, "percent_of_channels_reflected": 53.0, "program's_estimate_of_the_k_sum's_error_in_the_conductance_percent": 0.9}}, "clean_boundary's_specific_resistance_fOhm_m2": {"r²SCAN": 1.54, "PBEsol": 1.48, "LAK": 1.56}, "added_resistance_fOhm_m2": {"r²SCAN": 0.39, "PBEsol": 0.39, "LAK": 0.4}, "added_as_percent_of_the_clean": {"r²SCAN": 26, "PBEsol": 26, "LAK": 26}, "agreement": "All 3 methods with a value have it raise the resistance, by 26%.", "in_r²SCAN": {"guest's_neighbours_within_1.25_times_its_shortest_bonds_A": {"Al": [2.53, 2.54, 2.57, 2.57, 2.73, 2.73], "Sc": [2.76, 2.78]}, "widening_over_the_clean_boundary_A": 0.03, "grains'_slide_from_the_start_A": 0.04, "largest_change_in_a_distance_under_3.5_A_from_the_start_A": 0.02, "guest's_Bader_charge_e": "left out, as the program doubted its basins"}, "notes_on_the_results": {"doubts": ["In r²SCAN and PBEsol and LAK this cell or the clean one lacks the second, refined self-consistent run, so their difference is less sure."]}}, {"guests_per_nm2": 2.68, "guests'_spacing_along_their_rows_and_between_those_A": [4.1, 9.1], "doubts": ["Some of these results are doubtful; see the notes after them."], "results": {"r²SCAN": {"specific_resistance_fOhm_m2": 2.18, "conductance_per_fOhm_m2": 0.2555, "perfect_crystal's_ballistic_conductance_per_fOhm_m2": 0.575, "percent_of_channels_reflected": 55.6, "program's_estimate_of_the_k_sum's_error_in_the_conductance_percent": 0.7}, "PBEsol": {"specific_resistance_fOhm_m2": 2.12, "conductance_per_fOhm_m2": 0.2601, "perfect_crystal's_ballistic_conductance_per_fOhm_m2": 0.579, "percent_of_channels_reflected": 55.1, "program's_estimate_of_the_k_sum's_error_in_the_conductance_percent": 0.7}, "LAK": {"specific_resistance_fOhm_m2": 2.21, "conductance_per_fOhm_m2": 0.2528, "perfect_crystal's_ballistic_conductance_per_fOhm_m2": 0.574, "percent_of_channels_reflected": 55.9, "program's_estimate_of_the_k_sum's_error_in_the_conductance_percent": 0.7}}, "clean_boundary's_specific_resistance_fOhm_m2": {"r²SCAN": 1.54, "PBEsol": 1.48, "LAK": 1.56}, "added_resistance_fOhm_m2": {"r²SCAN": 0.64, "PBEsol": 0.64, "LAK": 0.65}, "added_as_percent_of_the_clean": {"r²SCAN": 42, "PBEsol": 43, "LAK": 42}, "agreement": "All 3 methods with a value have it raise the resistance, by 42% to 43%.", "in_r²SCAN": {"guest's_neighbours_within_1.25_times_its_shortest_bonds_A": {"Al": [2.54, 2.54, 2.61, 2.61, 2.7, 2.7], "Sc": [2.76, 2.76]}, "widening_over_the_clean_boundary_A": 0.07, "grains'_slide_from_the_start_A": 0.11, "largest_change_in_a_distance_under_3.5_A_from_the_start_A": 0.15, "guest's_Bader_charge_e": -1.85}, "notes_on_the_results": {"doubts": ["In r²SCAN and PBEsol and LAK this cell or the clean one lacks the second, refined self-consistent run, so their difference is less sure."]}}], "the_boundary": {"about": "In r²SCAN, for the clean boundary in the periodic bicrystal. A bond joins unlike atoms within 3.61 Å. An atom is disturbed if its neighbours lie, as a root mean square, over a tenth of the shortest bond from their places in either grain.", "lattice_constants_A": [4.087, 4.087, 4.087], "energy_J_m2": 0.9, "excess_volume_A3_per_A2": 0.41, "repeat's_area_A2": 37.3, "the_boundary's_plane_is": "a glide plane", "disturbed_atoms_per_nm2": 26.8, "net_bonds_missing_per_nm2": 0.0, "shortest_distances_A": {"bicrystal": {"Al–Al": 2.56, "Al–Sc": 2.85, "Sc–Sc": 4.0}, "bulk": {"Al–Al": 2.89, "Al–Sc": 2.89, "Sc–Sc": 4.09}}}, "structure_at_2.68_guests_per_nm2": {"guest's_place_among_the_atoms_between_counted_from_0": 18, "repeat_in_the_plane_A": [[4.0866, 0.0, 0.0], [0.0, 9.1379, 0.0]], "lower_crystal": {"fills_the_heights_below_A": 3.412, "vectors_A": [[4.0866, 0.0, 0.0], [0.0, 9.1379, 0.0], [0.0, -3.6552, 1.8276]], "atoms_A": [["Sc", 0.0, 1.386, 4.782], ["Al", 2.043, -0.442, 5.696], ["Al", 2.043, 2.3, 6.61], ["Al", 0.0, 0.472, 7.524]]}, "atoms_between_A": [["Al", 0.0, 7.785, 3.868], ["Al", 2.043, 3.208, 3.885], ["Al", 2.043, 5.949, 4.778], ["Sc", 0.0, 1.378, 4.807], ["Al", 0.0, 4.116, 5.701], ["Al", 2.043, 8.695, 5.707], ["Sc", 0.0, 6.855, 6.574], ["Al", 2.043, 2.304, 6.633], ["Al", 2.043, 5.052, 7.53], ["Al", 0.0, 0.443, 7.637], ["Sc", 0.0, 3.24, 8.443], ["Al", 2.043, 7.817, 8.447], ["Al", 0.0, 5.996, 9.312], ["Al", 2.043, 1.357, 9.356], ["Al", 2.043, 4.151, 10.373], ["Al", 2.043, 6.872, 10.894], ["Al", 0.0, 2.317, 11.225], ["Al", 2.043, 0.502, 11.805], ["S", -0.001, 8.024, 11.875], ["Sc", 0.0, 5.304, 12.365], ["Al", 2.043, 2.974, 13.002], ["Al", 2.044, 7.57, 13.585], ["Sc", 0.0, 0.588, 14.047], ["Al", 2.044, 5.082, 14.489], ["Al", 0.0, 6.801, 15.251], ["Al", 2.044, 2.132, 15.466], ["Al", 2.044, 8.616, 16.126], ["Sc", 0.0, 4.019, 16.188], ["Al", 0.0, 1.249, 17.056], ["Al", 2.044, 5.858, 17.117], ["Sc", 0.0, 7.669, 18.032], ["Al", 2.044, 3.109, 18.036], ["Al", 2.044, 0.367, 18.916], ["Al", 0.0, 4.925, 18.932], ["Sc", 0.0, 2.18, 19.839], ["Al", 2.044, 6.768, 19.854], ["Al", 0.0, 8.592, 20.757], ["Al", 2.044, 4.013, 20.772], ["Al", 2.044, 1.275, 21.676], ["Sc", 0.0, 5.847, 21.674], ["Al", 0.0, 3.098, 22.591], ["Al", 2.044, 7.672, 22.583]], "upper_crystal": {"fills_the_heights_above_A": 23.051, "vectors_A": [[-4.0866, 0.0, 0.0], [0.0, -9.1379, 0.0], [0.0, 3.6552, 1.8276]], "atoms_A": [["Sc", 4.087, 7.671, 18.026], ["Al", 2.044, 9.498, 18.939], ["Al", 2.044, 6.757, 19.853], ["Al", 4.087, 8.585, 20.767]]}}, "run_times": ["r²SCAN relaxation between two leads, in our DFT code (74 atoms): 8 s on one H200.", "r²SCAN relaxation of a bicrystal and its third vector, in our DFT code (168 atoms): 57 s on 32 vCPUs (AMD EPYC).", "r²SCAN relaxation of a bicrystal and its third vector, in our DFT code (168 atoms): 9 s on one H200.", "r²SCAN relaxation between two leads, in our DFT code, 2 runs (74 to 222 atoms): 53 to 151 s each on 32 vCPUs (AMD EPYC, Intel Xeon).", "r²SCAN transmission in our DFT code, 2 runs (106 to 318 atoms): 95 to 292 s each on one H100.", "PBEsol transmission in our DFT code, 2 runs (106 to 318 atoms): 78 to 264 s each on one H100.", "LAK transmission in our DFT code, 2 runs (106 to 318 atoms): 116 to 505 s each on one H100.", "r²SCAN transmission in our DFT code (106 atoms): 943 s on 32 vCPUs (Intel Xeon).", "PBEsol transmission in our DFT code (106 atoms): 257 s on 32 vCPUs (AMD EPYC).", "LAK transmission in our DFT code (106 atoms): 768 s on 32 vCPUs (AMD EPYC).", "r²SCAN relaxation of a bicrystal and its third vector, in our DFT code, 2 runs (56 atoms): 24 to 26 s each on 16 vCPUs (AMD EPYC)."]}